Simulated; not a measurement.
{"film": "amorphous In–Ga–Zn oxide (In:Ga:Zn = 1:3:2)", "defect": "one H in an oxygen vacancy", "method": "Plane-wave PAW DFT in VASP 6.6.1, with the potentials In_d, Ga_d_GW, Zn, O and H, at 450 eV, in a periodic amorphous cell of about 72 metal atoms, made self-consistent at the one k-point (¼, ¼, ¼). Each run begins with a rough one in PBEsol, which in a charged cell gives a BRMIX warning, as it starts from neutral atoms. Every run is a single point at a structure that r²SCAN relaxed in our DFT code, in a cell that a learned potential had quenched. A defect's structure is a minimum from a search about one site. It needn't be the lowest there, nor its charge the stable one. The cell has one defect for about 100 O, and a uniform background cancels any charge. Its O are matched to the perfect film's by the least movement, which also names any vacant site, and a distance from the defect is from the nearest of that site and its H. r²SCAN and LAK are meta-GGAs, and HSE06 is a screened hybrid. A shift is a core electron's binding energy, as XPS sees it, less its element's mean in the perfect cell. An initial-state shift has no hole, and is that of the depth of r²SCAN's 1s level, for the metals too. A shift with the hole comes from the cost in total energy of taking an electron from one atom's O 1s, In 3d, Ga 2p or Zn 2p shell and out of the cell, while the valence electrons relax, without spin, and the atoms and the other core electrons are held. That cost less the 1s level's depth is set against its mean over eight O, or two atoms of that metal, drawn at random from the perfect cell, and the difference is added to the initial-state shift. A defect's cell is aligned with the perfect one on the levels of the half of the atoms that lie furthest from the defect. The atoms described are any hydroxyl's O, the nearest metal to any H on metal and, where electrons are trapped, the nearby metal or pair of metals whose spheres gain most s electrons in r²SCAN. Beside an H, those must also match the metals that hold the electrons in our DFT code. If that leaves no O or no metal, the most changed one is added, which is that within 4 Å whose 1s level the defect moves most, up or down. In, Ga and Zn count as bonded to O within 2.65, 2.35 and 2.5 Å, and to H within 2.45, 2.2 and 2.25, and H to O within 1.3.", "film's_making": "The film is modelled by 8 cubic, periodic and stoichiometric cells of 168 atoms, with no surface and no hydrogen of their own. A learned potential cooled each from a melt, at 10 K/ps from 1,900 to 700 K, at no pressure. r²SCAN relaxed the cells to zero pressure, though a cube keeps a shear stress of about 1 GPa, and aged them: it put a vacancy (neutral, and +2) or a proton at each O, or a hydride beside each metal atom, relaxed, undid that and relaxed again, and kept any form that was over 0.04 eV lower with no O–O or metal–metal bond. A wider search can still find lower ones. A sputtered or ALD film isn't made so, and its structure may differ.", "known_errors": "An initial-state shift can have the wrong sign beside a defect: in our first 450 or so defects, r²SCAN's hole added 0.4 to 1.0 eV at a hydroxyl, and took 0.3 to 1.0 eV from a metal with trapped electrons, 0.2 ± 0.1 from a hydride's metal and 0.1 ± 0.2 from an O beside a vacancy. Beside a charged defect that was alone, with no free carriers, the shifts would be roughly 0.2 eV higher for each positive charge and lower for each negative one, which can be 100% of them, and that isn't added. The few drawn atoms leave the zero of the shifts with a hole unsure by about 0.04 eV, or 8% of a shift of 0.5 eV. In five defects' cells, a cutoff of 600 eV or four k-points moved r²SCAN's shifts by at most 0.01 eV, or 2% of their mean size. Between gases, such shifts were within about 5% of those of PySCF with all electrons, though each metal had only two or three gases. No larger cell was tried, and no second code has repeated a film.", "lab_check": "Against hydroxyls' measured O 1s shifts in eight crystalline hydroxides and oxyhydroxides, r²SCAN's were 14% (0.16 eV) off on average, mostly too small, which passes our bar of 25%. LAK's and HSE06's were 12% off. In amorphous InGaZnO₄, ZnGa₂O₄ and ZnAl₂O₄, seven separations of O 1s from a metal's line, less the same in that metal's own oxide, were 92% (0.23 eV) off in r²SCAN, which misses that bar, though the sources themselves scatter by 0.1 to 0.3 eV. The shifts of metal–metal bonds in GaSe and InSe had the right sign and were 33% too small, but are too few for a test. No shift at a vacancy or a hydride was checked.", "series": "XPS shifts: single H atoms in oxygen vacancies in amorphous In–Ga–Zn oxide (In:Ga:Zn = 1:3:2)", "cell": {"name": "cell 4, site 145", "atoms_with_no_defect": "In12 Ga36 Zn24 O96", "side_Å": 12.92, "film's_density_g/cm³": 5.48}, "charge": "−1", "hydrogen_is": "H on metal", "metals_about_the_vacant_site_in_the_perfect_film": "In2Ga", "atoms_within_4_Å_of_the_defect_or_described_below,_by_their_numbers_in_this_cell,_xyz_in_Å": "the vacant site: 0.09 0.87 -0.92; H 167: 0.00 0.00 0.00; Ga 46: 0.97 1.47 0.48; In 4: 0.81 -0.59 -1.59; In 1: -0.33 2.57 -1.98; O 108: 2.50 0.76 -0.54; O 123: -1.07 -0.53 -2.56; O 158: 1.26 0.48 2.07; O 122: -0.41 2.74 0.79; O 113: -2.86 -0.28 0.18; Ga 24: -2.32 -1.16 -1.36; O 95: 1.89 0.26 -3.17; O 153: 1.58 -2.37 -0.92; O 77: -1.52 -2.56 -0.43; O 125: -2.53 2.36 -1.24; Ga 12: 0.39 -0.93 2.86; O 98: -1.43 -0.87 2.65; Ga 38: 2.84 1.60 -2.31; Zn 65: -2.25 -1.96 1.23; Ga 16: -2.21 2.74 0.52; O 148: -0.80 1.88 -4.01; O 116: 2.15 3.14 0.88; O 112: 2.19 3.32 -2.46; Ga 44: -1.39 0.12 -4.25; Zn 54: -0.06 -3.63 -1.01; O 111: 0.82 -2.68 2.57; Zn 66: 2.10 -3.10 1.01; Ga 25: 3.85 -0.16 0.48", "about_this_form": ["In r²SCAN this form's highest filled level lies over the conduction edge or within 0.3 eV of it, so in a larger cell the band may take its electrons.", "Its H is bonded as at charge +1, and metals nearby trap the two further electrons. Except in Ga-rich films with no In, such forms nearly always lie over their site's form at +1 in HSE06, even with the Fermi level at the conduction edge."], "atoms": [{"line": "O 1s of atom 112", "is": "the most changed O within 4 Å", "neighbours_(and_how_many_O_each_metal_has)": "Ga at 1.85 Å (4 O), Ga at 1.93 Å (4 O), Zn at 1.97 Å (4 O)", "from_the_defect_Å": 3.58, "in_the_perfect_film": "Ga at 1.89 Å (4 O), Ga at 2.01 Å (4 O), Zn at 2.03 Å (4 O), In at 2.39 Å (6 O)", "moved_from_there_Å": 0.44, "initial-state_shift_in_r²SCAN_eV": 0.36, "of_which_the_change_from_the_perfect_film_eV": -0.62, "shift_with_the_hole_eV": {"r²SCAN": 0.07, "LAK": 0.05, "HSE06": 0.02}}, {"line": "Ga 2p of atom 46", "is": "the nearest metal to an H on metal", "neighbours": "O at 1.89, 1.90, 1.98 and 2.08 Å; H at 1.83 Å; nearest metal Zn at 2.87 Å", "from_the_defect_Å": 1.76, "in_the_perfect_film": "O at 1.85, 1.85, 1.96, 1.99 and 2.07 Å; nearest metal Zn at 2.88 Å", "moved_from_there_Å": 0.16, "initial-state_shift_in_r²SCAN_eV": 0.5, "of_which_the_change_from_the_perfect_film_eV": 0.29, "shift_with_the_hole_eV": {"r²SCAN": -0.01, "LAK": -0.03, "HSE06": 0.0}}, {"line": "In 3d of atom 1", "is": "a metal with a share of the trapped electrons", "neighbours": "O at 2.11, 2.19 and 2.33 Å; nearest metal Ga at 2.99 Å", "from_the_defect_Å": 2.05, "in_the_perfect_film": "O at 2.06, 2.09, 2.13, 2.19, 2.39 and 2.43 Å; nearest metal Ga at 2.99 Å", "moved_from_there_Å": 0.14, "s_electrons_gained_in_r²SCAN": 0.29, "initial-state_shift_in_r²SCAN_eV": -0.26, "of_which_the_change_from_the_perfect_film_eV": -0.46, "shift_with_the_hole_eV": {"r²SCAN": -1.0, "LAK": -0.95, "HSE06": -1.1}}], "other_atoms_within_4_Å": {"columns": "the atom (and its neighbours), its distance from the defect in Å, its initial-state shift in r²SCAN, and the change in that from the perfect film, in eV", "rows": ["In 4 (4 O and 1 H, was 5 O) 1.76 0.24 0.31", "O 108 (InGa3, was Ga3) 2.45 0.58 0.48", "O 123 (InGa2) 2.45 0.29 0.23", "O 158 (Ga2Zn) 2.47 0.12 -0.23", "O 122 (Ga2Zn, was InGa2Zn) 2.58 -0.01 -0.19", "O 113 (Ga2Zn) 2.88 -0.52 0.04", "Ga 24 (4 O) 2.93 -0.50 0.02", "O 95 (InGaZn) 2.95 -0.24 0.12", "O 153 (InZn3) 2.99 -0.29 -0.06", "O 77 (GaZn2) 3.01 -0.46 -0.04", "O 125 (InGa2) 3.03 -0.10 -0.23", "Ga 12 (4 O) 3.03 0.03 -0.06", "O 98 (Ga2Zn) 3.13 0.33 -0.02", "Ga 38 (4 O) 3.17 0.04 0.05", "Zn 65 (4 O) 3.23 0.17 0.01", "Ga 16 (4 O) 3.29 -0.20 -0.13", "O 148 (InGa2) 3.37 0.05 -0.34", "O 116 (Ga2Zn2) 3.55 0.52 -0.16", "Ga 44 (4 O) 3.72 -0.04 0.05", "Zn 54 (4 O) 3.77 -0.32 -0.10", "O 111 (Ga2Zn) 3.81 0.13 -0.05", "Zn 66 (5 O) 3.87 -0.31 -0.03", "Ga 25 (4 O) 3.88 0.05 0.14"]}, "initial-state_shifts_in_r²SCAN_of_the_cell's_95_O": {"mean_change_from_the_perfect_film_of_the_14_within_4_Å_eV": -0.08, "greatest_eV": {"here": 0.73, "at_the_same_sites_in_the_perfect_film": 0.98}, "number_over_+0.8_eV": {"here": 0, "at_the_same_sites_in_the_perfect_film": 1}}, "rough_addition_to_the_shifts_beside_the_defect_if_it_were_alone,_with_no_background_or_free_carriers,_as_a_point_charge_in_the_film's_calculated_static_permittivity_eV": -0.23, "mean_seconds_for_one_hole_on_16_vCPUs,_with_the_last_two_starting_from_r²SCAN's_orbitals": {"the start in PBEsol": 273, "r²SCAN": 497, "LAK": 593, "HSE06": 2831}, "run_times": ["r²SCAN ground state, with core levels and field gradients, in VASP, 2 runs (168 atoms): 805 to 820 s each on 16 vCPUs (AMD EPYC, Intel Xeon).", "single points with a core hole in r²SCAN, then LAK, then HSE06, in VASP, 3 runs (168 atoms): 2,810 to 5,953 s each on 16 vCPUs (AMD EPYC, Intel Xeon).", "LAK ground state, with core levels and field gradients, in VASP (168 atoms): 682 s on 16 vCPUs (Intel Xeon).", "HSE06 ground state, with core levels and field gradients, in VASP (168 atoms): 2,872 s on 16 vCPUs (Intel Xeon)."]}